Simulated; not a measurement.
{"formula": "EuZn11", "space_group": "I4_1/amd", "property": "orbital make-up of the electronic states", "method": {"name": "r²SCAN, with Löwdin's projections of the states", "program": "our DFT code", "known_error": "In our tests on 61 crystals, our DFT code and VASP agreed within 0.05 eV on a centre and 1 point on a share nine times in ten, but another choice of orbitals often changes a share by 10 to 60% of itself, and typically moves a centre by 0.1 eV, or by 0.3 for an early metal's d and 0.7 for a metal's p."}, "notes": ["Our DFT code projects the states on free atoms' orbitals, made orthogonal by Löwdin's method, and our own script averages over energy, so counts and shares are approximate.", "A shell's centre is the mean energy of the middle 80% of its filled states, over all its element's atoms, and its marks are the means around their 10% and 90% points. Its count includes its share of the bonds, so a formally empty shell has one too.", "In our tests against measurement (in arXiv:1505.05245 and arXiv:2007.11150), r²SCAN put the d states of Zn and Cd 1.6 to 3.2 eV too high.", "Energies are from the Fermi level, and states are counted down to −12 eV, or −17 for Eu 5d and Zn 3d. A shell may have gaps between its marks, so its centre is a mean and needn't be a level. Weight in a distant band can pull a mark far out, and the centre too.", "Densities of states are of both spins, and are converged to about 5%, except beside narrow peaks and in dips. Those at the Fermi level are averaged over about 0.1 eV, so beside a steep edge they take in its tail.", "The d shell of Eu is wide enough to take in part of the neighbours' states, so its weight in the filled states and at the Fermi level can be too high.", "These states are calculated without spin–orbit coupling, which would split Eu 4f.", "The remaining notes are on the crystal's structure and ground state.", "r²SCAN puts Eu's filled 4f levels too high, which narrows the gap of a compound of divalent Eu or closes it, and its volume can be 5% too small.", "r²SCAN can choose the wrong magnetic order in a metal."], "caution": "Some of these results are doubtful; see the notes after them.", "values": {"filled_shells": {"Eu 5d": {"electrons_per_atom": 2.9, "centre_eV": -2.79, "lower_mark_eV": -7.7, "upper_mark_eV": -0.5}, "Eu 4f": {"electrons_per_atom": 6.8, "centre_eV": -0.38, "lower_mark_eV": -0.5, "upper_mark_eV": -0.3}, "Zn 3d": {"electrons_per_atom": 10.0, "centre_eV": -7.86, "lower_mark_eV": -8.6, "upper_mark_eV": -7.3}}, "states_at_the_fermi_level_per_eV_per_atom": 0.2, "mean_states_per_eV_per_atom_in_ranges_from_the_fermi_level": {"−1.5 to 0 eV": 0.66, "−0.3 to 0 eV": 0.42, "0 to 0.3 eV": 0.18, "0 to 1.5 eV": 0.24}, "shares_at_the_fermi_level_percent": {"Eu 4f": 20, "Eu 5d": 19, "Zn 3d": 2, "the rest": 60}, "states_at_the_fermi_level_per_eV_per_atom_of_its_element": {"Eu 5d": 0.44, "Eu 4f": 0.47, "Zn 3d": 0.004}}, "structure": {"origin_choice": 2, "cell": {"a": 10.522, "c": 6.765}, "sites": [["Eu", "4a", 0, 0.75, 0.125], ["Zn", "4b", 0, 0.25, 0.375], ["Zn", "8d", 0, 0, 0.5], ["Zn", "32i", 0.1222, 0.0436, 0.1796]], "relaxed_in": "r²SCAN", "starting_structure": "a calculated one from the Materials Project"}, "ground_state": {"method": "r²SCAN", "program": "our DFT code", "energy_above_hull_meV_per_atom": 0, "magnetic_order": "antiferromagnetic", "kind_of_order_is_decided_in_this_method": false}, "notes_on_the_results": {"notes": ["Within 1.5 eV of the Fermi level the density of states, per eV and atom and averaged over about 0.1 eV, is highest (2.47) at −0.35 eV. It stays above half of that from −0.47 to −0.28 eV. Within 1.5 eV of the Fermi level it is lowest (0.18) at +0.15 eV.", "The rest of the states lies in shells that aren't named, such as most elements' outer s, or in no orbital, as between the atoms. At the Fermi level it is so large that the named shells are a poor description. Most metals' empty p shells aren't projected on, so their neighbours' counts and shares take in part of that weight.", "The remaining notes are on the crystal's structure and ground state.", "The magnetic order is undecided, since the lowest states are too close to rank with confidence."]}, "run_times": {"this_property": ["Our DFT code, r²SCAN single point with density of states (24 atoms, 6×6×6 k-mesh, 12×12×12 k-mesh for the density of states, spin-polarised): 6.6 min on 16 vCPUs (AMD EPYC)."]}}